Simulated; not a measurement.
{"formula": "Sc5ZrIr6", "space_group": "Immm", "property": "Mössbauer parameters", "of": {"nucleus": "193Ir"}, "method": {"name": "r²SCAN", "program": "dft", "known_error": "These runs use's own PAW data, which differ from the ground state's."}, "notes": ["Spin–orbit coupling is left out, which can move the gradients at and beside Ir. In our tests it moved some heavy elements' by next to nothing, and Bi's in Bi₂Se₃ by over half."], "values": {"sites": {"Ir1": {"isomer_shift_mm_per_s": 1.2, "quadrupole_splitting_mm_per_s": -0.63, "Vzz_1e21_V_per_m2": -3.9, "asymmetry": 0.5, "Vzz_axis": "along b"}, "Ir2": {"isomer_shift_mm_per_s": 1.21, "quadrupole_splitting_mm_per_s": -0.84, "Vzz_1e21_V_per_m2": -5.41, "asymmetry": 0.24, "Vzz_axis": "at 59° to its shortest bond (to Sc)"}}, "mean_isomer_shift_mm_per_s": 1.2}, "structure": {"cell": {"a": 4.61, "b": 6.345, "c": 13.83}, "sites": [["Sc", "2a", 0, 0, 0], ["Sc", "4i", 0, 0, 0.3311], ["Sc", "4j", 0.5, 0, 0.1668], ["Zr", "2d", 0.5, 0, 0.5], ["Ir", "4h", 0, 0.2485, 0.5], ["Ir", "8l", 0, 0.2508, 0.1657]], "relaxed_in": "r²SCAN", "starting_structure": "a calculated one from the Alexandria database"}, "ground_state": {"method": "r²SCAN", "program": "dft", "energy_above_hull_meV_per_atom": 16, "magnetic_order": "none"}, "notes_on_the_results": {"notes": ["The parameters are for atoms at rest. Velocities are for the γ ray of 73 keV. The splitting has the sign of eQVzz, for the ground level's tabulated quadrupole moment Q of +751 mb (Stone, IAEA, INDC(NDS)-0833, 2021). A site's number counts its element's sites in the structure's order.", "By Löwdin's projections in the DFT code, Ir1's d orbitals hold 8.10 electrons, and dxy + dx²−y² − (dxz + dyz)/2 − dz² is +0.04, with z along the axis of Vzz; Ir2's d orbitals hold 8.12 electrons, and dxy + dx²−y² − (dxz + dyz)/2 − dz² is +0.04, with z along the axis of Vzz. These counts move charge from anions to cations, so they compare only between sites with like neighbours, and to about 0.03 electron. A positive imbalance makes Vzz more positive, but uneven p orbitals, which aren't counted, often outweigh it.", "The isomer shift is against Ir metal, from the density at the nucleus by a straight line that is fitted to the measured shifts of 7 sites. So few sites make the known error itself unsure, and five of them are complex ions, which we calculated in salts of our own choice.", "The remaining notes are on the crystal's structure and ground state.", "Another structure of this formula, one from Alexandria in space group Immm too, with much the same sites, lies 7 meV per atom below the crystal."]}, "run_times": {"this_property": ["r²SCAN single point with electric field gradients (12 atoms, 960 k-points): 3.0 min on 4 vCPUs (Intel Xeon).", "r²SCAN single point with electric field gradients on a coarser k-mesh as a check (12 atoms, 480 k-points): 60 s on 4 vCPUs (Intel Xeon).", "r²SCAN single point (12 atoms, 480 k-points): 15 s on 16 vCPUs (AMD EPYC).", "Together these used 20 vCPU-minutes."]}}